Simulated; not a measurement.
{"formula": "MnTa2Se2S4", "space_group": "Cc", "property": "magnetic moments under pressure", "method": {"name": "r²SCAN+rVV10, from cells of slightly less and more volume with the shape and atoms relaxed, at 0 K", "program": "dft", "known_error": "In our tests of r²SCAN on three strongly magnetic metals, the net moment's fall with pressure was within 12% of the measured one in two of them, but three times too small in YFe₂, and in 29 crystals whose d ln m/d ln V was 1 or more, another meta-GGA found no magnetic order in half, and typically differed by a factor of two in the rest."}, "notes": ["Its molecules, chains or layers are only weakly bound to one another, so the modulus, and any slope per GPa, is rough.", "The values leave out spin–orbit coupling.", "The remaining notes are on the crystal's structure and ground state.", "Without a U, r²SCAN+rVV10 can turn an insulating sulfide or selenide with moments into a metal, as r²SCAN did GaV₄S₈ in our tests, though most such metals had no gap in HSE06 either.", "r²SCAN+rVV10 can give a metal moments that are too large, or that the real one lacks, and can choose the wrong order."], "values": {"log_moment_slope_with_log_volume": 0.53, "hydrostatic_bulk_modulus_GPa": 36.6}, "structure": {"cell": {"a": 37.004, "b": 3.34, "c": 5.805, "beta": 93}, "sites": [["Mn", "4a", 0, 0.2386, 0], ["Ta", "4a", 0.1655, 0.25, 0.389], ["Ta", "4a", 0.3324, 0.2499, 0.1116], ["Se", "4a", 0.041, 0.2576, 0.6796], ["Se", "4a", 0.459, 0.2425, 0.1522], ["S", "4a", 0.1236, 0.2497, 0.0419], ["S", "4a", 0.2074, 0.2499, 0.07], ["S", "4a", 0.2905, 0.2501, 0.4307], ["S", "4a", 0.3744, 0.2501, 0.4587]], "relaxed_in": "r²SCAN+rVV10", "starting_structure": "a calculated one from the Alexandria database"}, "ground_state": {"method": "r²SCAN+rVV10", "program": "dft", "energy_above_hull_meV_per_atom": 55, "magnetic_order": "ferrimagnetic", "kind_of_order_is_decided_in_this_method": false}, "notes_on_the_results": {"notes": ["With 2% less and more volume (steps of 0.02 in ln V), and the shape and atoms relaxed, in the same magnetic order, the pressure changes by +0.82 and −0.65 GPa, which is a bulk modulus of 36.6 GPa. Each 1% of volume changes a by 0.72%, b by 0.14% and c by 0.14%, and the angles too.", "The integral of the spin density's size, which is 0.55 μB per atom, changes by −1.11% when squeezed and by +1.00% when stretched, so d ln m/d ln V is 0.53. The net moment changes by +0.004 and −0.003 μB per formula unit.", "The remaining notes are on the crystal's structure and ground state.", "The crystal's relaxation began in space group P3m1 with 9 atoms in the primitive cell, and didn't keep that symmetry.", "The magnetic order is undecided, since the states that were compared may fill their orbitals differently. Its opposed Mn and Ta moments are equal, as in an antiferromagnet, and it counts as ferrimagnetic only because no symmetry relates their sites."]}, "run_times": {"this_property": ["r²SCAN+rVV10 relaxation in a fixed cell, 11 runs (36 atoms, 140 k-points, spin-polarised): from 8.2 min to 24 min (both of those: 2 steps) on 16 vCPUs, summing to 2.6 h."]}}